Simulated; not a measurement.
{"formula": "Zr2Co", "space_group": "Immm", "property": "electric field gradients and quadrupole couplings", "method": {"name": "r²SCAN", "program": "dft", "known_error": "In our tests on 74 crystals, 83 quadrupole couplings of various elements lay typically 10% from the measured ones, and within 25% four times in five, though small ones can be far off."}, "notes": ["The gradients are for atoms at rest. Vzz is the tensor's principal value of largest size. A coupling is the size of eQVzz/h, for the isotope's tabulated quadrupole moment Q (Stone, IAEA, INDC(NDS)-0833, 2021). A site's number counts its element's sites in the structure's order.", "The remaining notes are on the crystal's structure and ground state.", "r²SCAN puts the magnetic metals Cr, Fe and Co too low in energy beside many of their compounds, so one that has been made can seem unstable, most of all where that element is among its competing phases."], "caution": "Some of these results are doubtful; see the notes after them.", "structure": {"cell": {"a": 3.305, "b": 6.109, "c": 11.241}, "sites": [["Zr", "4g", 0, 0.2544, 0], ["Zr", "4i", 0, 0, 0.2841], ["Co", "4j", 0.5, 0, 0.1212]], "relaxed_in": "r²SCAN", "starting_structure": "a calculated one from the Alexandria database"}, "values": {"sites": {"Zr1": {"Vzz_1e21_V_per_m2": 1.88, "asymmetry": 0.68, "isotope": "91Zr", "quadrupole_coupling_size_MHz": 8.01, "highest_NQR_line_MHz": 2.23}, "Zr2": {"Vzz_1e21_V_per_m2": -1.75, "asymmetry": 0.23, "isotope": "91Zr", "quadrupole_coupling_size_MHz": 7.44, "highest_NQR_line_MHz": 2.21}, "Co": {"Vzz_1e21_V_per_m2": 6.22, "asymmetry": 0.89, "Vzz_axis": "along a", "isotope": "59Co", "quadrupole_coupling_size_MHz": 63.1, "highest_NQR_line_MHz": 12.4}}}, "ground_state": {"method": "r²SCAN", "program": "dft", "energy_above_hull_meV_per_atom": 75, "magnetic_order": "none"}, "notes_on_the_results": {"notes": ["By Löwdin's projections, Co's d orbitals hold 7.93 electrons, and dxy + dx²−y² − (dxz + dyz)/2 − dz² is 0.00, with z along the axis of Vzz. These counts move charge from anions to cations, so they compare only between sites with like neighbours, and to about 0.03 electron. A positive imbalance makes Vzz more positive, but uneven p orbitals, which aren't counted, often outweigh it.", "At Zr1 and Zr2, a coarser mesh of k-points may change the gradient by up to a quarter, or by 0.04 × 10²¹ V/m² where it is small.", "Where the asymmetry is near 1, Vzz's sign and axis say little.", "The remaining notes are on the crystal's structure and ground state.", "Another structure of this formula, a measured one (COD 1524514) in space group I4/mcm, lies 23 meV per atom below the crystal."]}, "run_times": {"this_property": ["r²SCAN single point with electric field gradients (6 atoms, 3,645 k-points): 45 s on 16 vCPUs (Intel Xeon).", "r²SCAN single point with electric field gradients (6 atoms, 1,568 k-points): 57 s on 4 vCPUs (Intel Xeon).", "r²SCAN single point (6 atoms, 960 k-points): 50 s on 4 vCPUs (Intel Xeon).", "Together these used 19 vCPU-minutes."]}}